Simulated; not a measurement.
{"formula": "CsYTe2", "space_group": "R-3m", "property": "band gap", "method": {"name": "HSE06, without phonons or spin–orbit coupling, but for the values that name the coupling", "program": "dft", "known_error": "In our tests on 150 semiconductors to which it gave 1 to 4 eV, HSE06 missed the measured gap by 0.3 eV on average, and was up to about 1 eV too narrow in ionic ones."}, "notes": ["The change that spin–orbit coupling makes to the gap is from HSE06 made self-consistent with it.", "In our tests on 16 gaps under 4 eV, HSE06 with the coupling was 0.2 eV narrower than measured on average, and it can be 1 eV narrower in an ionic crystal.", "Coordinates of k are in the reciprocal axes of the conventional cell."], "values": {"band_gap_eV": 1.95, "gap_type": "indirect", "valence_top_at": "Γ", "conduction_bottom_at": "zone-boundary point k = (0, 0.5, 1)", "least_direct_gap_eV": 2.75, "least_direct_gap_at": "Γ", "band_gap_with_spin_orbit_eV": 1.63, "least_direct_gap_with_spin_orbit_eV": 2.43}, "structure": {"cell": {"a": 4.504, "c": 26.566}, "sites": [["Cs", "3a", 0, 0, 0], ["Y", "3b", 0, 0, 0.5], ["Te", "6c", 0, 0, 0.2305]], "relaxed_in": "r²SCAN+rVV10", "starting_structure": "a calculated one from the Alexandria database"}, "ground_state": {"method": "r²SCAN+rVV10", "program": "dft", "energy_above_hull_meV_per_atom": 0, "band_gap_eV": 1.56, "band_gap_with_spin_orbit_eV": 1.28, "magnetic_order": "none"}, "run_times": {"this_property": ["HSE06 single point with band energies (4 atoms, 64 k-points, bands at 2 k-points): 7 s on 16 vCPUs (AMD EPYC).", "HSE06 single point (4 atoms, 32 k-points): 4 s on 16 vCPUs (AMD EPYC).", "HSE06+SOC single point (4 atoms, 32 k-points): 33 s on 16 vCPUs (Intel Xeon).", "Together these used 12 vCPU-minutes."]}}